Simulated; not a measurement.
{"formula": "In2TeS2", "space_group": "I4_1md", "property": "spin–orbit splittings at the band edges", "method": {"name": "r²SCAN with spin–orbit coupling", "program": "dft", "known_error": "In our tests on 11 semiconductors with no atom heavier than tellurium, r²SCAN's split-off energies were typically 5% under the measured ones (in Carrier and Wei, arXiv:cond-mat/0403409), while its gaps are usually too narrow, and its spin splittings have had only one test against measurement (Sakano et al., arXiv:1205.3005)."}, "notes": ["The bands, and so the gap, were made self-consistent with spin–orbit coupling, with no atom moved.", "Coordinates of k are in the reciprocal axes of the conventional cell.", "The remaining notes are on the crystal's structure and ground state.", "The gap in r²SCAN+rVV10 is typically 20 to 30% too narrow, by our tests."], "values": {"r²SCAN_gap_without_the_coupling_eV": 2.05, "r²SCAN_gap_with_the_coupling_eV": 1.95, "valence_top_at": "Γ", "conduction_bottom_at": "near k = (0.02, 0, 0)", "valence_spin_splitting_meV": 0, "valence_spin_splitting_coefficient_α_eV_Å": "under 0.05", "conduction_spin_splitting_meV": 17, "conduction_spin_splitting_coefficient_α_eV_Å": 0.5}, "structure": {"cell": {"a": 7.529, "c": 10.933}, "sites": [["In", "8b", 0, 0.2285, 0], ["Te", "4a", 0, 0, 0.5844], ["S", "8b", 0, 0.2554, 0.2255]], "relaxed_in": "r²SCAN+rVV10", "starting_structure": "a calculated one, made by putting other elements into a structure from the Materials Project or the Crystallography Open Database and relaxing it with the learned potential PET-OMat"}, "ground_state": {"method": "r²SCAN+rVV10", "program": "dft", "energy_above_hull_meV_per_atom": 34, "magnetic_order": "none"}, "notes_on_the_results": {"notes": ["Without the coupling, neither edge is a threefold level that lies clear of the other bands, so no split-off energy is given.", "Spins at the valence edge: the band's two branches lie within 1 meV of each other. Near Γ they have no splitting that is linear in k, or one with a coefficient under 0.05 eV Å.", "Spins at the conduction edge: the band's two branches lie 17 meV apart. The edge lies 0.017 Å⁻¹ from Γ, where time reversal makes them meet, and 4.0 meV lower than the band there. Near Γ they part by 2αk, with a linear coefficient α of 0.50 eV Å across [0 0 1] and next to nothing along it. The spins circle round the point at right angles to k, in Rashba's pattern. Their component along any one axis makes up at most 50% of their squared length, with each direction of k weighted by its splitting squared."]}, "run_times": {"this_property": ["r²SCAN single point, 2 runs (10 atoms): 4 s (3×3×3 k-mesh) and 8 s (5×5×5 k-mesh) on 4 vCPUs (AMD EPYC).", "r²SCAN single point with band energies, 3 runs (10 atoms, 3×3×3 k-mesh): from 8 s (bands at 16 k-points) to 15 s (bands at 42 k-points) on 4 vCPUs (AMD EPYC), summing to 31 s.", "r²SCAN+SOC single point with band energies (10 atoms, 3×3×3 k-mesh, with a search for the band edges): 64 s on 16 vCPUs (AMD EPYC).", "Together these used 20 vCPU-minutes."]}}